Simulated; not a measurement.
{"formula": "KMgMoCl6", "space_group": "P-31c", "property": "effective masses", "method": {"name": "r²SCAN+U+rVV10 without spin–orbit coupling or phonons, as the bare bands' conductivity masses, averaged over each edge's carriers at 300 K", "program": "The DFT code and BoltzTraP2 26.3.1"}, "notes": ["A carrier's mass is the harmonic mean over directions.", "The distance to the next band is the least at one k-point, among the states within 0.1 eV of the edge.", "A density-of-states mass is that of one band with both spins which would hold as many carriers.", "The moments are held in their order, which a real crystal may have lost at 300 K. Another order, even of nearly the same energy, can halve or double a heavy mass.", "Values are capped at 50 mₑ. A heavier mass is only rough, and the interpolation's noise can make it far too light.", "These masses can depend strongly on the U, and with the same U two codes differed by a quarter in one of our tests. Real carriers in such a crystal may hop as small polarons, which are left out.", "Coordinates of k are in the reciprocal axes of the conventional cell.", "The remaining notes are on the crystal's structure and ground state.", "r²SCAN+U+rVV10 can choose the wrong magnetic order, or give one to a crystal that really has none."], "caution": "Some of these results are doubtful; see the notes after them.", "structure": {"cell": {"a": 6.42, "c": 13.605}, "sites": [["K", "2b", 0, 0, 0], ["Mg", "2c", "1/3", "2/3", 0.25], ["Mo", "2d", "2/3", "1/3", 0.25], ["Cl", "12i", 0.0028, 0.3657, 0.6464]], "relaxed_in": "r²SCAN+U+rVV10 (U = 2.7 eV on Mo)", "starting_structure": "a calculated one from the Alexandria database"}, "values": {"electron_mass_mₑ": 18, "electron_masses_by_direction_mₑ": {"in the ab plane": 13, "along c": "over 50"}, "electron_density_of_states_mass_mₑ": 15, "effective_density_of_conduction_states_at_300_K_per_cm3": 1.5e+21, "conduction_bottom_at": "near k = (0.29, 0.24, 0.11)", "distance_to_the_next_conduction_band_of_its_spin_eV": 0.0, "distance_to_the_conduction_bottom_of_the_other_spin_eV": 0.34, "hole_mass_mₑ": 9.4, "hole_masses_by_direction_mₑ": {"in the ab plane": 8.0, "along c": 14}, "hole_density_of_states_mass_mₑ": 9.4, "effective_density_of_valence_states_at_300_K_per_cm3": 7.3e+20, "valence_top_at": "M", "distance_to_the_next_valence_band_of_its_spin_eV": 0.0, "distance_to_the_valence_top_of_the_other_spin_eV": 0.99}, "ground_state": {"method": "r²SCAN+U+rVV10", "program": "dft", "energy_above_hull_meV_per_atom": 3, "magnetic_order": "ferromagnetic", "kind_of_order_is_decided_in_this_method": false}, "notes_on_the_results": {"notes": ["Electrons, whose edge lies at a point near k = (0.29, 0.24, 0.11): 13.2 mₑ in the ab plane and 51 along c, with a harmonic mean of 17.5. Their density-of-states mass, that of one band with both spins which would hold as many carriers as all their valleys do, is 15.0 mₑ. At the edge's own wavevector, the next band of its spin lies 0.02 eV higher. Among the states within 0.1 eV of the edge, that vertical distance falls to zero. The other spin's edge lies about 0.34 eV higher.", "HSE06 puts the conduction bottom near k = (0.67, −0.33, 0.33), so the electrons' masses may differ from these.", "The remaining notes are on the crystal's structure and ground state.", "The magnetic order is undecided, since the lowest states are too close to rank with confidence.", "The gap in r²SCAN+U+rVV10 may be too narrow, but a U on Mo or W can also open a gap in a crystal that is really a metal."], "on_the_method": {"known_error": "We have no test on magnets or on bands as narrow as its electrons' and holes', whose masses depend strongly on the functional and the U, and whose real carriers often hop as small polarons."}}, "run_times": {"this_property": ["r²SCAN+U+rVV10 single point with band energies, 6 runs (18 atoms, 108 k-points, spin-polarised): from 14 s (bands at 2 k-points) to 99 s (bands at 320 k-points) on 16 vCPUs (Intel Xeon), summing to 4.1 min.", "BoltzTraP2, band interpolation and Boltzmann transport (18 atoms, 15 bands, 139 irreducible k-points): 7 s on 4 vCPUs (AMD EPYC).", "Together these used 66 vCPU-minutes."]}}